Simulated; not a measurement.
{"material": "amorphous SiO₂/largely crystalline HfO₂ with an oxide layer of 75% Ba and 25% Ta", "family": "dipole layers between amorphous silica and largely crystalline hafnia", "design": {"dopant": "Ta", "codopant": "Ba", "share": 75}, "added_cations_1e14_per_cm2": {"Ba": 5.44, "Ta": 1.81}, "method": "Learned potentials made this structure. NEP89 quenched the two films, and PET-MAD relaxed them, and then, with every mass set to 25 u, melted the middle of the stack at 5000 K, held it at 3200 K for 4.5 ps, cooled it to 1400 K in 9 ps and then to 100 K, and relaxed it. r²SCAN at 500 eV (PAW, Γ point, dipole correction) then relaxed it for up to 12 steps, towards 0.12 eV/Å. Atoms tagged 0 stayed where the potentials put them, and those tagged 2 moved as one body. The undoped stacks' and crystalline oxides' values were calculated beforehand in the DFT code, with the same PAW files. A threshold shift is the vacuum step of a blank, which is the same stack with a layer of HfO₂, less this stack's.", "check_against_measurements": "This method missed its check: for six elements, differences between mean shifts were 0.32 V off, where 0.25 was allowed and predicting no change gives 0.44. That supports a large change's direction, and not its size. The other quantities are unchecked. No measured shift was compared for Ba.", "limits": "There is no silicon channel, gate metal or fixed charge, and the layer was put at the interface by hand. The potentials have no explicit long-range electrostatics. PET-MAD's energies favour large dipoles more than r²SCAN's do, so it probably exaggerates differences between layers. The slab's free faces can set its gap. The melt's height is fixed by an assumed volume for each oxide, which the added thickness mostly repeats.", "note": "This is one small glass. Its step scatters from glass to glass by 0.6 to 1.2 V, depending on the layer, so only the mean of many is a prediction. A state's shares are as the DFT code divides it among the atoms, and another division would give other shares.", "zero_of_the_shifts": "The blank only adds HfO₂ to HfO₂, which should shift nothing, yet its vacuum step lies 0.26 ± 0.05 V from that of the stack with no layer, for an unknown cause. So the zero of these shifts is unsure by about that much, and those from the blank were mostly more negative than the measured ones.", "threshold_shift_of_all_cells_V": {"mean": -1.09, "standard_error": 0.079, "cells": 127, "mean_from_the_stack_with_no_layer": -0.825}, "r2SCAN": {"vacuum_step_hafnia_less_silica_eV": 0.001, "slab_gap_eV": 3.907, "highest_filled_state_shares": {"O": 0.96, "Si": 0.0, "Hf": 0.04, "Ba": 0.0, "Ta": 0.0}, "lowest_empty_state_shares": {"O": 0.62, "Si": 0.35, "Hf": 0.0, "Ba": 0.02, "Ta": 0.0}, "threshold_shift_V": -0.951, "largest_force_left_eV_per_angstrom": 0.61, "dopants": {"Ba": {"effective_coordination_number": 6.55, "oxygen_bond_angstrom": 2.789, "share_of_its_oxygens_on_Si": 0.54, "share_of_its_oxygens_on_Hf": 0.43}, "Ta": {"effective_coordination_number": 4.68, "oxygen_bond_angstrom": 1.933, "share_of_its_oxygens_on_Si": 0.2, "share_of_its_oxygens_on_Hf": 0.6}}, "Si_O_Si_bridges": 45, "oxygens_on_one_Si": 7, "O_O_bonds": 0}, "structure_from_the_learned_potentials": {"cell_angstrom": [10.5, 10.5, 30.0], "elements": "O O O O Si O O Si O O O Si O O Si O O Si O O O O O O O O O O Si O Si O Si O O Si O Si O O O O Si O Si O O Si O O Si Si Si O O Si O O O O O Si Si O Si Si O Si Si Si O O O O O O O O O O Hf Hf Hf Hf Hf O Hf O O Hf Hf O O O O O O O O Hf O O O Hf Hf O Hf O O Hf Hf O Hf O O Hf O O O O O O Hf O O Hf Hf Hf O O Hf Hf Hf O Hf O O O O O O O O O O Ba O O O Ta Ta Ba O O Ba Ba Ba O O O Ba O O", "tags": "0100001010110000100011001011011001110111011010101010100011111110001101102121212122212111221212222211221212211112222121111221121121112222111112211111111111111111111", "positions_angstrom": [[1.927, 1.31, 7.828], [4.57, 6.21, 14.524], [3.949, 4.829, 6.057], [0.362, 1.265, 5.707], [1.901, 1.433, 6.195], [4.692, 8.739, 5.573], [6.491, 6.078, 12.889], [2.369, 4.428, 6.187], [0.984, 1.048, 12.542], [0.579, 6.617, 7.631], [9.043, 0.084, 12.572], [4.924, 5.682, 13.018], [9.398, 4.539, 7.408], [5.057, 4.369, 8.257], [8.849, 8.543, 6.252], [2.846, 0.21, 5.681], [0.679, 9.049, 12.112], [0.757, 1.27, 8.944], [10.086, 7.746, 5.531], [2.122, 8.178, 6.052], [7.524, 8.454, 12.367], [8.838, 6.062, 11.977], [7.41, 8.107, 5.62], [7.438, 3.297, 8.633], [2.365, 3.118, 11.897], [5.612, 6.641, 6.866], [4.867, 8.007, 9.827], [4.044, 6.404, 11.818], [5.364, 5.053, 6.826], [7.107, 4.732, 10.474], [3.642, 3.092, 12.986], [6.166, 9.104, 7.691], [8.04, 3.655, 7.156], [10.209, 3.379, 12.361], [10.014, 5.198, 9.708], [8.847, 8.271, 9.404], [9.86, 1.13, 8.14], [0.097, 10.271, 13.049], [5.555, 2.596, 10.25], [0.679, 2.363, 10.11], [2.357, 2.89, 5.633], [8.248, 9.595, 10.136], [7.827, 6.974, 13.031], [6.804, 4.389, 6.345], [0.873, 2.474, 11.756], [1.598, 4.3, 7.642], [2.362, 7.971, 10.521], [5.981, 8.136, 6.383], [6.701, 0.569, 11.699], [1.528, 5.65, 5.432], [5.3, 1.138, 10.963], [9.491, 1.085, 6.553], [6.163, 3.816, 9.422], [8.904, 10.156, 6.101], [3.611, 9.394, 7.879], [0.962, 7.053, 6.113], [2.842, 4.616, 13.688], [10.353, 8.032, 9.941], [7.952, 6.977, 9.741], [1.082, 10.346, 9.75], [4.997, 4.049, 12.719], [7.843, 9.888, 11.695], [3.908, 7.926, 11.168], [8.875, 8.168, 7.826], [4.966, 9.235, 8.77], [0.256, 5.11, 8.146], [4.112, 9.027, 12.269], [8.496, 5.628, 10.415], [3.306, 9.262, 6.279], [1.057, 8.938, 10.527], [5.023, 0.093, 9.734], [8.444, 2.309, 6.332], [2.54, 6.624, 24.506], [3.679, 2.344, 14.46], [2.536, 1.375, 24.509], [6.403, 3.438, 15.74], [6.037, 9.064, 24.565], [9.515, 2.777, 20.777], [4.285, 1.414, 22.555], [0.942, 6.049, 14.859], [9.538, 5.253, 23.034], [4.288, 2.668, 24.139], [0.789, 7.916, 24.136], [8.705, 4.262, 19.574], [7.786, 7.917, 24.136], [2.483, 10.388, 20.907], [0.876, 6.298, 20.116], [9.503, 0.026, 20.923], [7.787, 1.417, 22.554], [0.788, 2.666, 24.137], [1.097, 3.013, 20.64], [2.538, 9.065, 24.568], [5.097, 3.738, 18.03], [0.789, 4.138, 22.748], [0.784, 1.416, 22.553], [2.538, 3.816, 24.566], [9.536, 6.621, 24.507], [7.785, 6.667, 22.552], [1.112, 6.737, 18.165], [2.765, 7.926, 18.056], [6.036, 6.624, 24.506], [9.538, 3.812, 24.56], [8.588, 1.636, 15.572], [2.54, 0.003, 23.04], [0.724, 9.75, 20.209], [6.037, 1.375, 24.509], [6.038, 5.253, 23.035], [7.833, 6.007, 18.965], [9.497, 5.622, 20.926], [8.045, 7.511, 20.198], [3.039, 0.759, 19.052], [7.787, 9.39, 22.748], [6.038, 0.004, 23.039], [9.538, 9.061, 24.56], [6.038, 3.815, 24.563], [8.043, 1.367, 20.471], [4.286, 6.665, 22.549], [5.993, 8.064, 20.419], [4.308, 6.657, 18.465], [5.709, 1.114, 16.578], [5.487, 5.168, 20.78], [4.287, 4.138, 22.749], [4.287, 7.915, 24.136], [1.522, 9.591, 18.367], [7.595, 0.935, 18.494], [7.788, 2.668, 24.137], [6.077, 9.934, 19.078], [4.981, 3.301, 19.9], [4.288, 9.388, 22.75], [2.3, 5.063, 20.937], [4.368, 2.667, 16.382], [4.44, 6.85, 20.446], [9.539, 0.003, 23.037], [0.792, 9.389, 22.75], [2.538, 5.253, 23.036], [7.787, 4.14, 22.747], [4.974, 1.302, 19.317], [2.867, 7.587, 16.06], [7.046, 3.133, 20.136], [2.486, 7.67, 20.218], [0.937, 1.377, 19.412], [9.538, 1.371, 24.509], [0.787, 6.664, 22.552], [2.91, 1.555, 17.172], [10.086, 8.022, 20.187], [0.598, 2.807, 16.949], [0.435, 9.919, 14.551], [4.176, 9.484, 18.499], [8.396, 7.036, 14.501], [7.381, 2.118, 16.824], [2.719, 5.751, 15.263], [6.253, 5.904, 16.852], [0.372, 4.282, 19.222], [8.53, 3.46, 17.713], [7.754, 2.927, 13.303], [1.009, 5.725, 12.218], [3.294, 10.162, 14.267], [7.689, 8.733, 18.666], [6.497, 0.09, 20.894], [4.329, 1.56, 12.192], [10.17, 7.987, 16.157], [3.025, 2.676, 20.059], [2.936, 4.349, 16.45]]}, "structure_after_r2SCAN": {"cell_angstrom": [10.5, 10.5, 30.0], "elements": "O O O O Si O O Si O O O Si O O Si O O Si O O O O O O O O O O Si O Si O Si O O Si O Si O O O O Si O Si O O Si O O Si Si Si O O Si O O O O O Si Si O Si Si O Si Si Si O O O O O O O O O O Hf Hf Hf Hf Hf O Hf O O Hf Hf O O O O O O O O Hf O O O Hf Hf O Hf O O Hf Hf O Hf O O Hf O O O O O O Hf O O Hf Hf Hf O O Hf Hf Hf O Hf O O O O O O O O O O Ba O O O Ta Ta Ba O O Ba Ba Ba O O O Ba O O", "tags": "0100001010110000100011001011011001110111011010101010100011111110001101102121212122212111221212222211221212211112222121111221121121112222111112211111111111111111111", "positions_angstrom": [[1.927, 1.31, 7.828], [4.556, 6.205, 14.633], [3.949, 4.829, 6.057], [0.362, 1.265, 5.707], [1.901, 1.433, 6.195], [4.692, 8.739, 5.573], [6.29, 6.023, 12.892], [2.369, 4.428, 6.187], [0.844, 1.24, 12.443], [0.579, 6.617, 7.631], [9.013, 0.024, 12.482], [4.614, 5.639, 13.069], [9.398, 4.539, 7.408], [5.057, 4.369, 8.257], [8.849, 8.543, 6.252], [2.846, 0.21, 5.681], [0.754, 9.184, 12.169], [0.757, 1.27, 8.944], [10.086, 7.746, 5.531], [2.122, 8.178, 6.052], [7.358, 8.442, 12.301], [8.71, 6.088, 11.967], [7.41, 8.107, 5.62], [7.438, 3.297, 8.633], [2.274, 3.304, 11.784], [5.612, 6.641, 6.866], [4.869, 8.014, 9.804], [3.97, 6.559, 11.816], [5.364, 5.053, 6.826], [7.084, 4.766, 10.432], [3.637, 3.006, 12.654], [6.166, 9.104, 7.691], [8.04, 3.655, 7.156], [10.123, 3.584, 12.155], [9.994, 5.252, 9.688], [8.819, 8.305, 9.406], [9.86, 1.13, 8.14], [0.069, 10.427, 13.025], [5.623, 2.581, 10.227], [0.653, 2.461, 9.995], [2.357, 2.89, 5.633], [8.152, 9.611, 10.094], [7.613, 6.952, 12.978], [6.804, 4.389, 6.345], [0.783, 2.641, 11.634], [1.598, 4.3, 7.642], [2.356, 8.081, 10.485], [5.981, 8.136, 6.383], [6.634, 0.565, 11.683], [1.528, 5.65, 5.432], [5.294, 1.107, 10.87], [9.491, 1.085, 6.553], [6.162, 3.827, 9.409], [8.904, 10.156, 6.101], [3.611, 9.394, 7.879], [0.962, 7.053, 6.113], [2.971, 5.007, 13.491], [10.308, 8.114, 10.024], [7.931, 6.997, 9.703], [1.066, 10.404, 9.779], [4.892, 4.055, 12.473], [7.767, 9.873, 11.672], [3.904, 8.032, 11.15], [8.875, 8.168, 7.826], [4.966, 9.235, 8.77], [0.256, 5.11, 8.146], [4.159, 9.226, 12.133], [8.474, 5.665, 10.398], [3.306, 9.262, 6.279], [1.046, 9.017, 10.577], [5.047, 0.128, 9.615], [8.444, 2.309, 6.332], [2.762, 6.606, 23.846], [3.5, 2.461, 14.157], [2.758, 1.357, 23.849], [6.395, 3.491, 15.286], [6.26, 9.046, 23.905], [9.692, 2.72, 20.154], [4.507, 1.396, 21.895], [0.847, 6.068, 14.645], [9.761, 5.235, 22.374], [4.51, 2.65, 23.479], [1.011, 7.898, 23.476], [8.899, 4.211, 18.953], [8.009, 7.899, 23.476], [2.712, 10.313, 20.281], [1.112, 6.207, 19.408], [9.677, -0.054, 20.272], [8.009, 1.399, 21.894], [1.01, 2.648, 23.477], [1.256, 2.949, 20.014], [2.761, 9.047, 23.908], [5.12, 3.81, 17.626], [1.012, 4.12, 22.088], [1.006, 1.398, 21.893], [2.761, 3.798, 23.906], [9.759, 6.603, 23.847], [8.008, 6.648, 21.892], [1.493, 6.562, 17.431], [2.978, 8.023, 17.5], [6.258, 6.605, 23.846], [9.76, 3.794, 23.9], [8.525, 1.668, 14.924], [2.763, -0.015, 22.38], [0.926, 9.696, 19.623], [6.26, 1.356, 23.849], [6.26, 5.235, 22.376], [8.065, 5.974, 18.396], [9.732, 5.597, 20.283], [8.274, 7.462, 19.613], [3.248, 0.757, 18.51], [8.01, 9.372, 22.089], [6.26, -0.015, 22.379], [9.761, 9.043, 23.9], [6.261, 3.797, 23.903], [8.228, 1.326, 19.826], [4.508, 6.646, 21.89], [6.189, 8.026, 19.766], [4.495, 6.716, 17.804], [5.712, 1.154, 15.986], [5.743, 5.174, 20.162], [4.51, 4.12, 22.089], [4.51, 7.897, 23.476], [1.65, 9.575, 17.766], [7.744, 0.85, 17.844], [8.011, 2.65, 23.477], [6.282, 9.879, 18.463], [5.144, 3.257, 19.453], [4.51, 9.37, 22.09], [2.57, 5.073, 20.266], [4.373, 2.822, 16.007], [4.644, 6.805, 19.794], [9.762, -0.015, 22.377], [1.014, 9.371, 22.09], [2.761, 5.234, 22.376], [8.01, 4.121, 22.088], [5.18, 1.293, 18.745], [2.783, 7.853, 15.522], [7.226, 3.077, 19.516], [2.655, 7.658, 19.58], [1.109, 1.308, 18.836], [9.761, 1.353, 23.849], [1.009, 6.646, 21.892], [3.028, 1.497, 16.648], [10.318, 7.942, 19.393], [0.629, 2.459, 16.259], [0.402, 10.225, 14.553], [4.38, 9.527, 17.819], [8.228, 7.059, 14.438], [7.393, 2.093, 16.249], [2.588, 5.868, 15.235], [6.539, 5.954, 16.314], [0.542, 4.223, 18.594], [8.634, 3.402, 17.113], [7.598, 3.211, 12.906], [1.003, 5.908, 12.11], [3.473, 10.197, 14.327], [7.908, 8.671, 18.035], [6.705, 0.04, 20.262], [4.163, 1.546, 11.934], [10.138, 8.111, 16.032], [3.198, 2.593, 19.567], [2.806, 4.246, 16.155]]}, "run_times": ["melt and quench of 2 cells with the learned potential PET-MAD, 64 runs (163 atoms): 2,052 to 5,131 s each on 4 vCPUs (AMD EPYC, Intel Xeon).", "r²SCAN relaxation, 128 runs (163 atoms): 124 to 1,197 s each on 16 vCPUs (AMD EPYC, Intel Xeon).", "HSE06 single point, 4 runs (163 atoms): 412 to 1,347 s each on 16 vCPUs (AMD EPYC, Intel Xeon)."]}